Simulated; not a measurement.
{"formula": "Sr2PbBiP", "space_group": "P2_1/m", "property": "relaxed structure and formation energy", "method": {"name": "r²SCAN+rVV10", "program": "our DFT code"}, "notes": ["A learned potential took the relaxation's first steps, and DFT finished it. No distortion of lower symmetry was looked for, except any that an order of spins or orbitals brings, so the crystal may be unstable against one.", "The values with spin–orbit coupling rest on a further run, with no atom moved. All the others leave it out. In our tests on six compounds, our DFT code and VASP differed by 0.01 eV per atom on average in the coupling's effect on the formation energy.", "The hull is built from a list of measured and predicted phases of these elements, in the same method. Most of those were relaxed by a learned potential and then loosely by DFT, which in a few left the potential's cell as it was.", "Without spin–orbit coupling, which lowers free atoms of Tl, Pb, Bi and Po, the cohesive energy is too high.", "A label such as Sr1 counts that element's sites, in the structure's order.", "Our list of phases has no other structure of this formula, so none was compared.", "Its two gaps alone don't show whether spin–orbit coupling has inverted the bands.", "Without spin–orbit coupling, the gap in r²SCAN+rVV10 of a compound of Pb, Bi or Po can be far wider than the real one, as it is in PbTe and Bi₂Te₃.", "With spin–orbit coupling a gap in r²SCAN+rVV10 is usually too narrow, unless the bands are inverted, so it needn't be nearer the real one than the gap without."], "caution": "Some of these results are doubtful; see the notes after them.", "structure": {"cell": {"a": 8.767, "b": 4.478, "c": 9.223, "beta": 102.63}, "sites": [["Sr", "2e", 0.1441, 0.25, 0.3985], ["Sr", "2e", 0.292, 0.25, 0.8742], ["Pb", "2e", 0.5049, 0.25, 0.3644], ["Bi", "2e", 0.6883, 0.25, 0.8401], ["P", "2e", 0.8028, 0.25, 0.3565]], "relaxed_in": "r²SCAN+rVV10", "before_relaxation": {"source": "a calculated one from the Alexandria database", "space_group": "P2_1/m", "cell": {"a": 8.902, "b": 4.511, "c": 9.327, "beta": 103.31}, "sites": [["Sr", "2e", 0.1435, 0.25, 0.402], ["Sr", "2e", 0.295, 0.25, 0.8722], ["Pb", "2e", 0.5056, 0.25, 0.3631], ["Bi", "2e", 0.6904, 0.25, 0.8413], ["P", "2e", 0.8041, 0.25, 0.3558]]}}, "values": {"formation_energy_eV_per_atom": -0.87, "energy_above_hull_meV_per_atom": 42, "cohesive_energy_eV_per_atom": 3.49, "band_gap_eV": 0.29, "gap_is_direct": false, "least_direct_gap_eV": 0.71, "density_g_per_cm3": 5.85, "volume_Å3_per_atom": 35.33, "magnetic_order": "none", "formation_energy_with_spin_orbit_eV_per_atom": -0.859, "band_gap_with_spin_orbit_eV": 0.17, "least_direct_gap_with_spin_orbit_eV": 0.31, "dimensions_of_bonding": 3, "is_polar": false, "nearest_neighbours_Å": {"Pb–P": 2.63, "Sr–P": 2.93, "Pb–Bi": 3.17}, "neighbours": {"Sr1": "3 P (1 at 2.93 and 2 at 3.14 Å), 1 Pb at 3.25 Å and 2 Bi at 3.66 Å", "Sr2": "2 P at 3.07 Å (93° apart) and 3 Bi (2 at 3.43 and 1 at 3.56 Å)", "Pb": "1 P at 2.63 Å, 2 Bi at 3.17 Å, 1 Sr at 3.25 Å and 2 Pb at 3.37 Å", "Bi": "2 Pb at 3.17 Å and 5 Sr (2 at 3.43, 1 at 3.56 and 2 at 3.66 Å)", "P": "1 Pb at 2.63 Å and 5 Sr (1 at 2.93, 2 at 3.07 and 2 at 3.14 Å) [PPbSr₅ octahedron, angles 84 to 102°]"}, "lowest_mixture_of_other_formulas": [{"formula": "SrP", "space_group": "P-62m", "share_of_atoms": 0.4, "formation_energy_eV_per_atom": -1.258, "structure_is_from": "the Materials Project"}, {"formula": "Sr11Bi10", "space_group": "I4/mmm", "share_of_atoms": 0.323, "formation_energy_eV_per_atom": -1.06, "structure_is_from": "the Materials Project"}, {"formula": "Pb", "share_of_atoms": 0.2}, {"formula": "Sr2Bi3", "space_group": "Pnna", "share_of_atoms": 0.077, "formation_energy_eV_per_atom": -0.855, "structure_is_from": "the Materials Project"}], "energy_above_that_mixture_meV_per_atom": 42}, "notes_on_the_results": {"notes": ["With a gap as narrow as this crystal's, r²SCAN+rVV10 can put the wrong valley lowest, as it does in Ge.", "Through its 3 P, Sr1 shares edges with 3 Sr, and corners with 6 Sr (Sr–P–Sr 91 to 172°). Through its 2 P, Sr2 shares an edge with 1 Sr, and corners with 6 Sr (Sr–P–Sr 93 to 172°). That count leaves out Pb and Bi.", "The formation energy is relative to fcc Sr (ferromagnetic in r²SCAN+rVV10, unlike the real metal; the moments lower that metal by about 8 meV per Sr atom), fcc Pb, rhombohedral Bi and black P (measured enthalpies usually start from red P or else from white P, which lies higher).", "No moments survive from a start with parallel spins.", "The band gap is indirect, from a point near k = (0.5, 0.1, 0) to a point near k = (0.26, 0, −0.37). The least direct gap lies at a point near k = (0.33, 0, −0.39). Here k is in the reciprocal axes of the conventional cell."], "on_the_method": {"known_error": "On compounds with a large volume per atom in our tests, it missed measured formation enthalpies by 0.06 eV per atom and volumes by 1.7% on average. Its competing phases and elements may have used any of our builds. Put on one zero, their energies agreed within 0.13 meV per atom in nine of ten, but about one magnetic run in fifty ended in another state."}}, "run_times": {"relaxation_and_ground_state": ["The learned potential PET-MAD, first guess at the structure, which DFT may not use (10 atoms): 18 s on 4 vCPUs (AMD EPYC).", "Our DFT code, r²SCAN+rVV10 single point, 2 runs (10 atoms): 14 s (36 k-points) and 25 s (30 k-points, spin-polarised) on 4 vCPUs (Intel Xeon).", "Our DFT code, r²SCAN+rVV10 relaxation, 2 runs (10 atoms): 13 s (120 k-points, 2 steps) and 17 s (60 k-points, 8 steps) on 16 vCPUs (Intel Xeon).", "Our DFT code, r²SCAN+rVV10 single point with band energies, 4 runs (10 atoms, 72 k-points): from 4 s (bands at 25 k-points) to 14 s (bands at 137 k-points) on 16 vCPUs, summing to 39 s.", "Our DFT code, r²SCAN+rVV10+SOC single point with band energies, 2 runs (10 atoms, 36 k-points): 8 s (with a search for the band edges over many further k-points) and 15 s (bands at 17 k-points) on 16 vCPUs.", "Together these used 28 vCPU-minutes."]}}